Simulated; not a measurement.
{"formula": "Cu2GeSe3", "space_group": "Cc", "property": "orbital make-up of the electronic states", "method": {"name": "r²SCAN, with Löwdin's projections of the states", "program": "our DFT code", "known_error": "In our tests on 61 crystals, our DFT code and VASP agreed within 0.05 eV on a centre and 1 point on a share nine times in ten, but another choice of orbitals often changes a share by 10 to 60% of itself, and typically moves a centre by 0.1 eV, or by 0.3 for an early metal's d and 0.7 for a metal's p."}, "notes": ["Our DFT code projects the states on free atoms' orbitals, made orthogonal by Löwdin's method, and our own script averages over energy, so counts and shares are approximate.", "A shell's centre is the mean energy of the middle 80% of its filled states, over all its element's atoms, and its marks are the means around their 10% and 90% points. Its count includes its share of the bonds, so a formally empty shell has one too.", "Energies are from the valence-band top, and states are counted down to −12 eV, or −17 for Ge 4s, Ge 4p and Se 4p. A shell may have gaps between its marks, so its centre is a mean and needn't be a level. Weight in a distant band can pull a mark far out, and the centre too.", "The shares of the highest filled and the lowest empty state are means over any states that are degenerate with them. Those within 0.3 eV can differ, since a flatter band nearby can outweigh that state.", "The rest of the states lies in shells that aren't named, such as most elements' outer s, or in no orbital, as between the atoms. Most metals' empty p shells aren't projected on, so their neighbours' counts and shares take in part of that weight.", "These states are calculated without spin–orbit coupling, which would split Se 4p.", "The remaining notes are on the crystal's structure and ground state.", "r²SCAN puts Cu's and Ag's filled d levels too high, so such a compound's gap is typically 0.6 to 1.1 eV too narrow, and can close."], "structure": {"cell": {"a": 6.785, "b": 11.821, "c": 6.826, "beta": 109.16}, "sites": [["Cu", "4a", 0, 0.0842, 0], ["Cu", "4a", 0.0121, 0.2522, 0.503], ["Ge", "4a", 0.023, 0.4129, 0.0198], ["Se", "4a", 0.3799, 0.0847, 0.1315], ["Se", "4a", 0.3855, 0.2498, 0.6325], ["Se", "4a", 0.3933, 0.415, 0.1281]], "relaxed_in": "r²SCAN", "starting_structure": "a measured one from the Crystallography Open Database"}, "values": {"filled_shells": {"Cu 3d": {"electrons_per_atom": 9.8, "centre_eV": -2.29, "lower_mark_eV": -4.0, "upper_mark_eV": -1.2}, "Ge 4s": {"electrons_per_atom": 1.4, "centre_eV": -10.07, "lower_mark_eV": -15.2, "upper_mark_eV": -4.9}, "Ge 4p": {"electrons_per_atom": 2.2, "centre_eV": null, "lower_mark_eV": null, "upper_mark_eV": -2.1}, "Se 4p": {"electrons_per_atom": 4.6, "centre_eV": -4.12, "lower_mark_eV": -6.6, "upper_mark_eV": -1.1}}, "shares_within_0.3_eV_of_the_valence_band_top_percent": {"Se 4p": 52, "Cu 3d": 42, "Ge 4p": 2, "Ge 4s": 1, "the rest": 3}, "shares_within_0.3_eV_of_the_conduction_band_bottom_percent": {"Se 4p": 50, "Ge 4s": 21, "Cu 3d": 12, "Ge 4p": 5, "the rest": 11}, "shares_of_the_highest_filled_state_percent": {"Se 4p": 54, "Cu 3d": 38, "Ge 4p": 3, "Ge 4s": 2, "the rest": 3}, "shares_of_the_lowest_empty_state_percent": {"Se 4p": 53, "Cu 3d": 37, "Ge 4s": 2, "Ge 4p": 1, "the rest": 7}}, "ground_state": {"method": "r²SCAN", "program": "our DFT code", "energy_above_hull_meV_per_atom": 12, "magnetic_order": "none"}, "notes_on_the_results": {"notes": ["Part of Ge 4p lies far down, among the s bands, which pull its lower mark down to −14.3 eV, and can pull its centre too, which comes out at −6.24 eV, so neither is given as a value."]}, "run_times": {"this_property": ["Our DFT code, r²SCAN single point with density of states (12 atoms, 294 k-points, 900-point k-mesh for the density of states): 86 s on 16 vCPUs (AMD EPYC)."]}}